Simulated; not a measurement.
{"formula": "Sr3Au4In4", "space_group": "Immm", "property": "relaxed structure and formation energy", "method": {"name": "r²SCAN", "program": "dft", "known_error": "On alloys and other crystals with few anions or none in our tests, it missed measured formation enthalpies by 0.05 eV per atom and volumes by 1.5% on average. Its competing phases and elements may have used any of our builds. Put on one zero, their energies agreed within 0.13 meV per atom in nine of ten, but about one magnetic run in fifty ended in another state."}, "notes": ["A learned potential took the relaxation's first steps, and DFT finished it. No distortion of lower symmetry was looked for, except any that an order of spins or orbitals brings, so the crystal may be unstable against one.", "The values with spin–orbit coupling rest on a further run, with no atom moved. All the others leave it out.", "The hull is built from a list of measured and predicted phases of these elements, in the same method. Most of those were relaxed by a learned potential and then loosely by DFT, which in a few left the potential's cell as it was.", "In our tests the cohesive energies of 22 transition metals missed by 0.4 eV per atom on average, and a compound carries its elements' errors in proportion.", "The states at the Fermi level are averaged over about 0.1 eV.", "A label such as Sr1 counts that element's sites, in the structure's order.", "The formation energy is relative to fcc Sr (ferromagnetic in r²SCAN, unlike the real metal; the moments lower that metal by about 8 meV per Sr atom), fcc Au and tetragonal In.", "Our list of phases has no other structure of this formula, so none was compared."], "values": {"formation_energy_eV_per_atom": -0.698, "energy_above_hull_meV_per_atom": 0, "cohesive_energy_eV_per_atom": 3.3, "band_gap_eV": 0.0, "states_at_fermi_level_per_eV_per_atom": 0.36, "unenhanced_sommerfeld_coefficient_mJ_per_K2_per_mol_of_atoms": 0.84, "density_g_per_cm3": 8.93, "volume_Å3_per_atom": 25.52, "magnetic_order": "none", "formation_energy_with_spin_orbit_eV_per_atom": -0.708, "band_gap_with_spin_orbit_eV": 0.0, "states_at_fermi_level_with_spin_orbit_per_eV_per_atom": 0.39, "dimensions_of_bonding": 3, "is_polar": false, "nearest_neighbours_Å": {"Au–In": 2.83, "Sr–Au": 3.33}, "neighbours": {"Sr1": "6 Au (4 at 3.34 and 2 at 3.42 Å) and 8 In at 3.85 Å", "Sr2": "6 Au (4 at 3.33 and 2 at 3.36 Å), 6 In (4 at 3.40 and 2 at 3.56 Å) and 1 Sr at 3.83 Å", "Au1": "2 In at 2.83 Å, 1 Au at 3.01 Å and 6 Sr (4 at 3.33 and 2 at 3.34 Å)", "Au2": "6 In (4 at 2.85 and 2 at 2.94 Å) and 3 Sr (2 at 3.36 and 1 at 3.42 Å)", "In": "4 Au (1 at 2.83, 2 at 2.85 and 1 at 2.94 Å), 3 In (1 at 3.10 and 2 at 3.44 Å) and 5 Sr (2 at 3.40, 1 at 3.56 and 2 at 3.85 Å)"}, "lowest_mixture_of_other_formulas": [{"formula": "SrAuIn", "space_group": "Pnma", "share_of_atoms": 0.545, "formation_energy_eV_per_atom": -0.745, "structure_is_from": "the Materials Project"}, {"formula": "SrAu2In2", "space_group": "Pnma", "share_of_atoms": 0.455, "formation_energy_eV_per_atom": -0.641, "structure_is_from": "the Materials Project"}], "energy_above_that_mixture_meV_per_atom": 0}, "structure": {"cell": {"a": 4.549, "b": 7.901, "c": 15.621}, "sites": [["Sr", "2a", 0, 0, 0], ["Sr", "4j", 0.5, 0, 0.3776], ["Au", "4h", 0, 0.1903, 0.5], ["Au", "4i", 0, 0, 0.2189], ["In", "8l", 0, 0.3037, 0.3278]], "relaxed_in": "r²SCAN", "before_relaxation": {"source": "a calculated one from the Alexandria database", "space_group": "Immm", "cell": {"a": 4.609, "b": 7.943, "c": 15.793}, "sites": [["Sr", "2a", 0, 0, 0], ["Sr", "4j", 0.5, 0, 0.3773], ["Au", "4h", 0, 0.1902, 0.5], ["Au", "4i", 0, 0, 0.2186], ["In", "8l", 0, 0.3032, 0.3281]]}}, "notes_on_the_results": {"notes": ["The relaxed crystal is itself among the listed phases, one from Alexandria.", "No lower state came from starting with parallel spins."]}, "run_times": {"relaxation_and_ground_state": ["The learned potential PET-MAD, first guess at the structure, which DFT may not use (11 atoms): 11 s on 4 vCPUs (AMD EPYC).", "r²SCAN single point, 4 runs (11 atoms): from 14 s (135 k-points, light settings) to 21 s (135 k-points, spin-polarised, light settings) on 4 vCPUs (AMD EPYC), summing to 72 s.", "r²SCAN single point (11 atoms, 384 k-points): 13 s on 16 vCPUs (AMD EPYC).", "r²SCAN relaxation (11 atoms, 135 k-points, 4 steps): 11 s on 16 vCPUs (AMD EPYC).", "r²SCAN single point with band energies (11 atoms, 160 k-points, bands at 175 k-points): 24 s on 16 vCPUs (AMD EPYC).", "r²SCAN single point with density of states (11 atoms, 80 k-points, 640-point k-mesh for the density of states): 14 s on 16 vCPUs (AMD EPYC).", "r²SCAN+SOC single point with density of states (11 atoms, 80 k-points, 640-point k-mesh for the density of states): 46 s on 16 vCPUs (AMD EPYC).", "Together these used 34 vCPU-minutes."]}}